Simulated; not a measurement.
{"formula": "SrCu2SiSe4", "space_group": "I222", "property": "dielectric response", "method": {"name": "r²SCAN perturbation theory, at 0 K", "program": "dft", "known_error": "In our tests against measurements, in r²SCAN, electronic permittivities over 5, in transition metals' compounds, were typically 16% too high (12 crystals)."}, "notes": ["In our tests on crystals that have gaps under 1.5 eV and no Pb or Bi, the electronic permittivity was up to 40% off.", "Our six compounds of Cu had electronic permittivities 15 to 38% too high.", "The indices and the reflectance, at normal incidence, hold well below the gap and above the vibrations, and the polarisability is by Clausius and Mossotti's relation. A single permittivity is a mean over directions, and the single index and the reflectance follow from the mean electronic permittivity. The principal indices are listed lowest first, and the birefringence is their spread.", "Tensors have x along a and y in the plane of a and b, and a Born tensor is that of the atom at its site's listed position, with a row for each direction of the field.", "The listed frequencies are harmonic, at Γ and transverse, with each degenerate set given once, and a negative one is imaginary. Stability away from Γ wasn't calculated.", "The remaining notes are on the crystal's structure and ground state.", "r²SCAN puts Cu's and Ag's filled d levels too high, so such a compound's gap is typically 0.6 to 1.1 eV too narrow, and can close."], "caution": "Some of these results are doubtful; see the notes after them.", "structure": {"cell": {"a": 6.501, "b": 7.235, "c": 8.02}, "sites": [["Sr", "2a", 0, 0, 0], ["Cu", "4j", 0, 0.5, 0.1636], ["Si", "2c", 0, 0, 0.5], ["Se", "8k", 0.2045, 0.1816, 0.6646]], "relaxed_in": "r²SCAN", "starting_structure": "a calculated one, made by putting other elements into a structure from the Materials Project or the Crystallography Open Database and relaxing it with the learned potential PET-OMat"}, "values": {"static_permittivity": null, "electronic_permittivity": 6.88, "ionic_permittivity": null, "refractive_index": 2.62, "principal_refractive_indices": [2.539, 2.582, 2.744], "birefringence": 0.205, "reflectance_below_the_gap": 0.201, "electronic_polarisability_Å3_per_formula_unit": 29.8, "static_permittivity_tensor": null, "electronic_permittivity_tensor": [[7.53, 0, 0], [0, 6.67, 0], [0, 0, 6.45]], "born_charges_e": [{"site": "Sr", "mean": 2.7, "tensor": [[2.19, 0, 0], [0, 2.91, 0], [0, 0, 3.01]]}, {"site": "Cu", "mean": 0.9, "tensor": [[0.96, 0.2, 0], [0.24, 1.09, 0], [0, 0, 0.66]]}, {"site": "Si", "mean": 2.55, "tensor": [[3.0, 0, 0], [0, 2.02, 0], [0, 0, 2.64]]}, {"site": "Se", "mean": -1.76, "tensor": [[-1.78, -0.61, -0.1], [-0.27, -1.78, -0.25], [0.18, -0.27, -1.74]]}], "infrared_active_frequencies_cm-1": [-38, -31, 50, 51, 59, 106, 111, 112, 125, 150, 156, 172, 261, 263, 397, 408, 409], "permittivity_that_each_adds": null, "other_optical_frequencies_cm-1": [95, 120, 170, 217], "highest_polar_longitudinal_frequency_cm-1": 424}, "ground_state": {"method": "r²SCAN", "program": "dft", "energy_above_hull_meV_per_atom": 45, "magnetic_order": "none"}, "notes_on_the_results": {"notes": ["The least direct gap is only 0.65 eV in r²SCAN, whose gaps are usually too narrow, so the electronic permittivity and the figures that grow with it may be too large. In our tests r²SCAN's ε∞ was 7% above measurement in GaAs, but 29% in Cu₂O, whose band edge has d states.", "The static permittivity is too unsure to count as a result. A vibration at Γ is imaginary, at 38i cm⁻¹, so in r²SCAN the crystal would distort, unless zero-point motion or heat holds it. The ions' response holds only at a minimum. Moving the atoms along the vibration at 38i cm⁻¹ would lower the space group to C2. From the electrons and the real vibrations alone, the static permittivity would be 11.0 along a, 11.8 along b and 11.6 along c, with a mean of 11.5. That leaves out a polar vibration that came out imaginary or at zero, so a real crystal's value may be far higher for a field along that vibration's dipole.", "The lowest optical vibration's kinetic energy is 93% Cu, and the highest one's 82% Si and 18% Se.", "The remaining notes are on the crystal's structure and ground state.", "Another structure of this formula, one from our own calculations in space group Ama2, lies 42 meV per atom below the crystal."]}, "run_times": {"this_property": ["r²SCAN DFPT Γ-point phonons, permittivity and Born charges with their ground state (8 atoms, 6×6×6 k-mesh, 9×9×9 k-mesh for the density and further k-points of its own for the field's response): 5.0 min on 16 vCPUs (Intel Xeon).", "r²SCAN DFPT Γ-point phonons with their ground state (8 atoms, 768 k-points): 4.9 min on 16 vCPUs (Intel Xeon).", "Together these used 2.7 vCPU-hours."]}}